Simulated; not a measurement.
{"property": "hyperfine couplings of a paramagnetic defect, as ESR and ENDOR would see them", "host": "germanium", "formula": "Ge", "defect": "Tc on a site of Ge", "symbol": "Tc_Ge", "charge": 0, "spin_S": "1/2", "method": "HSE06 in the plane-wave PAW program VASP 6.6.1 (a patched build), in a supercell at a fixed spin. The starting structure and the spin came from an earlier search over sites, shapes and spins, in r²SCAN and HSE06 in our DFT code.", "no_result": "Its calculation didn't finish. So it has no couplings here, which says nothing of the real defect's.", "run_times": ["an HSE06 relaxation and hyperfine couplings in VASP, with no result as it passed its time limit: 60,004 s on 32 vCPUs (AMD EPYC)."]}